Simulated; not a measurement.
{"material": "amorphous SiO₂/largely crystalline HfO₂ with an oxide layer of Zr", "family": "dipole layers between amorphous silica and largely crystalline hafnia", "design": {"dopant": "Zr", "codopant": null, "share": 50}, "added_cations_1e14_per_cm2": {"Zr": 7.26}, "method": "Learned potentials made this structure. NEP89 quenched the two films, and PET-MAD relaxed them, and then, with every mass set to 25 u, melted the middle of the stack at 5000 K, held it at 3200 K for 4.5 ps, cooled it to 1400 K in 9 ps and then to 100 K, and relaxed it. r²SCAN at 500 eV (PAW, Γ point, dipole correction) then relaxed it for up to 12 steps, towards 0.12 eV/Å. Atoms tagged 0 stayed where the potentials put them, and those tagged 2 moved as one body. The undoped stacks' and crystalline oxides' values were calculated beforehand in the DFT code, with the same PAW files. A threshold shift is the vacuum step of a blank, which is the same stack with a layer of HfO₂, less this stack's.", "check_against_measurements": "This method missed its check: for six elements, differences between mean shifts were 0.32 V off, where 0.25 was allowed and predicting no change gives 0.44. That supports a large change's direction, and not its size. The other quantities are unchecked. No measured shift was compared for Zr.", "limits": "There is no silicon channel, gate metal or fixed charge, and the layer was put at the interface by hand. The potentials have no explicit long-range electrostatics. PET-MAD's energies favour large dipoles more than r²SCAN's do, so it probably exaggerates differences between layers. The slab's free faces can set its gap. The melt's height is fixed by an assumed volume for each oxide, which the added thickness mostly repeats.", "note": "This is one small glass. Its step scatters from glass to glass by 0.6 to 1.2 V, depending on the layer, so only the mean of many is a prediction. A state's shares are as the DFT code divides it among the atoms, and another division would give other shares.", "zero_of_the_shifts": "The blank only adds HfO₂ to HfO₂, which should shift nothing, yet its vacuum step lies 0.26 ± 0.05 V from that of the stack with no layer, for an unknown cause. So the zero of these shifts is unsure by about that much, and those from the blank were mostly more negative than the measured ones. This layer's mean shift is negative from the blank and positive from the stack with no layer, so the calculation doesn't show which way it moves a threshold.", "threshold_shift_of_all_cells_V": {"mean": -0.075, "standard_error": 0.065, "cells": 125, "mean_from_the_stack_with_no_layer": 0.199}, "r2SCAN": {"vacuum_step_hafnia_less_silica_eV": -1.453, "slab_gap_eV": 4.246, "highest_filled_state_shares": {"O": 0.95, "Si": 0.0, "Hf": 0.04, "Zr": 0.01}, "lowest_empty_state_shares": {"O": 0.36, "Si": 0.0, "Hf": 0.16, "Zr": 0.48}, "threshold_shift_V": -0.242, "largest_force_left_eV_per_angstrom": 0.833, "dopants": {"Zr": {"effective_coordination_number": 5.71, "oxygen_bond_angstrom": 2.105, "share_of_its_oxygens_on_Si": 0.31, "share_of_its_oxygens_on_Hf": 0.71}}, "Si_O_Si_bridges": 40, "oxygens_on_one_Si": 16, "O_O_bonds": 0}, "structure_from_the_learned_potentials": {"cell_angstrom": [10.5, 10.5, 29.0], "elements": "O O O O O Si Si O O O O O O O Si O O Si O O O Si Si Si Si O O Si O O O Si O Si O O O O O O O Si O O O Si O Si O O Si Si O O Si O Si O O Si Si O O O Si O Si O O Si O Si O O O O Hf Hf O Hf Hf O O O O O O O O Hf O O Hf Hf O Hf O Hf Hf O O O Hf O Hf Hf O Hf O Hf O O O O Hf O Hf Hf O Hf O Hf O Hf O O O O O O O O O O O O O O O Hf Hf Hf O O Zr O O O O Zr Zr O O O O Zr Zr O O O O Zr O O Zr O Zr O", "tags": "000100001100000111100001011101001111100100100110101111101101001110011110211212212211111222212122211111211222112122121222111211122212112221212112111111111111111111111111", "positions_angstrom": [[8.595, 2.858, 5.104], [7.49, 2.323, 7.414], [4.572, 2.184, 7.698], [5.424, 2.904, 10.041], [8.938, 7.068, 8.355], [7.246, 3.088, 6.005], [4.482, 1.883, 6.109], [7.182, 4.684, 6.288], [7.635, 3.089, 11.412], [2.125, 8.208, 10.042], [0.291, 10.341, 7.768], [3.583, 8.041, 5.652], [9.866, 8.601, 6.062], [5.073, 6.066, 6.216], [10.054, 2.414, 5.706], [9.934, 4.507, 11.526], [2.925, 6.014, 15.818], [4.173, 3.102, 9.04], [2.783, 2.584, 9.689], [5.875, 2.416, 5.425], [7.478, 7.368, 6.254], [3.532, 6.531, 6.256], [8.811, 2.454, 8.336], [6.334, 6.105, 15.165], [6.568, 6.095, 6.791], [8.812, 3.782, 9.224], [5.38, 7.286, 14.631], [0.657, 2.934, 14.974], [2.935, 6.519, 7.777], [3.836, 4.704, 9.173], [10.207, 0.818, 5.368], [3.209, 9.513, 6.24], [5.455, 2.488, 12.651], [0.761, 8.475, 10.922], [0.959, 9.441, 12.206], [6.366, 0.601, 10.749], [8.94, 1.121, 9.252], [2.65, 5.409, 5.442], [6.499, 6.269, 8.412], [2.724, 0.139, 10.105], [4.184, 0.282, 5.864], [2.167, 3.931, 5.983], [1.18, 5.434, 9.743], [8.343, 9.506, 7.881], [10.048, 2.59, 7.316], [7.624, 6.908, 9.42], [6.911, 0.724, 14.388], [9.527, 10.202, 8.778], [7.885, 5.787, 10.574], [0.786, 3.398, 5.28], [6.239, 2.182, 11.232], [2.209, 1.513, 10.71], [10.096, 9.278, 10.026], [4.725, 9.061, 10.151], [0.755, 5.444, 11.322], [2.064, 4.099, 7.618], [3.242, 9.27, 9.479], [5.46, 5.755, 16.536], [1.741, 9.798, 5.644], [8.53, 4.289, 10.726], [8.673, 8.107, 7.086], [3.147, 9.31, 7.842], [1.996, 4.838, 12.198], [7.054, 4.713, 14.603], [6.161, 9.443, 10.874], [3.262, 2.797, 5.579], [2.335, 5.307, 8.688], [7.163, 8.329, 10.125], [6.372, 9.246, 12.488], [7.494, 9.964, 13.486], [0.338, 7.011, 11.514], [0.245, 10.005, 6.178], [3.891, 2.685, 23.829], [7.663, 2.778, 19.992], [2.417, 6.118, 19.859], [1.45, 2.684, 23.89], [0.87, 6.21, 18.264], [2.599, 4.433, 23.464], [9.099, 7.933, 21.875], [10.432, 0.597, 12.415], [0.01, 6.183, 22.365], [9.14, 9.688, 23.826], [5.018, 8.024, 18.006], [7.782, 6.596, 15.764], [7.717, 6.141, 20.031], [10.095, 9.735, 20.338], [4.764, 4.399, 18.327], [9.139, 2.688, 23.828], [6.698, 2.685, 23.883], [2.598, 0.933, 23.463], [6.379, 0.936, 22.065], [2.436, 9.557, 19.552], [7.845, 4.435, 23.457], [3.439, 4.381, 19.822], [1.449, 9.682, 23.888], [0.012, 2.685, 22.36], [9.102, 0.942, 21.872], [3.807, 4.319, 16.359], [0.942, 2.602, 18.439], [5.012, 6.266, 20.14], [10.404, 8.189, 18.259], [2.414, 2.645, 19.927], [2.598, 7.932, 23.466], [4.956, 9.563, 20.18], [3.598, 7.895, 19.694], [5.26, 6.186, 22.355], [6.374, 4.436, 22.066], [7.846, 7.934, 23.458], [7.647, 7.771, 18.156], [8.841, 0.956, 19.857], [3.851, 0.936, 21.878], [7.659, 9.722, 19.874], [6.698, 6.186, 23.881], [3.892, 9.688, 23.835], [9.014, 8.035, 19.777], [3.85, 7.939, 21.879], [1.493, 9.596, 17.546], [7.848, 0.936, 23.455], [1.127, 0.934, 22.074], [0.014, 9.683, 22.359], [10.259, 6.212, 20.033], [8.806, 4.44, 19.754], [7.553, 1.188, 18.129], [5.261, 2.685, 22.357], [10.267, 4.27, 14.81], [2.207, 1.0, 18.012], [10.075, 4.338, 18.112], [1.125, 4.436, 22.078], [1.451, 6.183, 23.896], [3.894, 6.186, 23.832], [10.068, 0.958, 18.279], [6.699, 9.686, 23.883], [2.838, 9.308, 16.083], [7.453, 4.52, 18.005], [9.096, 4.441, 21.873], [3.847, 4.439, 21.876], [9.14, 6.184, 23.837], [10.244, 2.703, 20.185], [1.127, 7.93, 22.077], [6.383, 9.731, 18.381], [5.26, 9.686, 22.36], [6.31, 6.199, 18.552], [2.197, 4.28, 17.87], [6.376, 7.936, 22.067], [3.548, 0.814, 19.684], [10.357, 9.838, 16.208], [2.774, 1.81, 12.215], [7.695, 9.779, 16.753], [10.134, 6.4, 16.573], [6.136, 2.692, 18.497], [8.966, 0.955, 16.54], [8.563, 0.171, 12.462], [8.165, 2.706, 15.829], [5.057, 0.822, 18.315], [0.604, 1.569, 10.85], [3.907, 7.656, 16.136], [8.962, 8.254, 16.253], [2.4, 7.614, 17.887], [0.233, 1.755, 13.957], [8.338, 8.911, 14.4], [5.371, 2.762, 16.427], [3.267, 3.528, 13.048], [4.96, 2.669, 20.194], [4.585, 4.099, 14.429], [6.344, 2.713, 14.671], [0.328, 2.315, 16.431], [8.887, 4.775, 16.133], [2.273, 3.269, 14.868]]}, "structure_after_r2SCAN": {"cell_angstrom": [10.5, 10.5, 29.0], "elements": "O O O O O Si Si O O O O O O O Si O O Si O O O Si Si Si Si O O Si O O O Si O Si O O O O O O O Si O O O Si O Si O O Si Si O O Si O Si O O Si Si O O O Si O Si O O Si O Si O O O O Hf Hf O Hf Hf O O O O O O O O Hf O O Hf Hf O Hf O Hf Hf O O O Hf O Hf Hf O Hf O Hf O O O O Hf O Hf Hf O Hf O Hf O Hf O O O O O O O O O O O O O O O Hf Hf Hf O O Zr O O O O Zr Zr O O O O Zr Zr O O O O Zr O O Zr O Zr O", "tags": "000100001100000111100001011101001111100100100110101111101101001110011110211212212211111222212122211111211222112122121222111211122212112221212112111111111111111111111111", "positions_angstrom": [[8.595, 2.858, 5.104], [7.49, 2.323, 7.414], [4.572, 2.184, 7.698], [5.209, 2.708, 10.16], [8.938, 7.068, 8.355], [7.246, 3.088, 6.005], [4.482, 1.883, 6.109], [7.182, 4.684, 6.288], [7.566, 2.947, 11.231], [2.028, 8.181, 9.978], [0.291, 10.341, 7.768], [3.583, 8.041, 5.652], [9.866, 8.601, 6.062], [5.073, 6.066, 6.216], [10.054, 2.414, 5.706], [9.837, 4.43, 11.461], [2.306, 5.454, 15.612], [4.077, 3.018, 9.047], [2.602, 2.39, 9.379], [5.875, 2.416, 5.425], [7.478, 7.368, 6.254], [3.532, 6.531, 6.256], [8.811, 2.454, 8.336], [5.677, 5.632, 15.154], [6.568, 6.095, 6.791], [8.798, 3.819, 9.152], [4.754, 6.819, 14.591], [0.012, 2.473, 14.92], [2.935, 6.519, 7.777], [3.754, 4.628, 9.281], [10.207, 0.818, 5.368], [3.209, 9.513, 6.24], [5.7, 1.915, 12.666], [0.696, 8.427, 10.879], [0.897, 9.316, 12.215], [6.392, 0.408, 10.545], [8.918, 1.118, 9.247], [2.65, 5.409, 5.442], [6.499, 6.269, 8.412], [2.858, 0.036, 10.286], [4.184, 0.282, 5.864], [2.167, 3.931, 5.983], [1.121, 5.429, 9.685], [8.343, 9.506, 7.881], [10.048, 2.59, 7.316], [7.633, 6.856, 9.417], [6.824, 0.21, 14.564], [9.527, 10.202, 8.778], [7.809, 5.715, 10.564], [0.786, 3.398, 5.28], [6.225, 1.939, 11.153], [2.148, 1.445, 10.598], [10.035, 9.352, 10.09], [4.705, 8.835, 10.012], [0.551, 5.484, 11.209], [2.064, 4.099, 7.618], [3.22, 9.206, 9.468], [4.764, 5.23, 16.475], [1.741, 9.798, 5.644], [8.43, 4.211, 10.665], [8.673, 8.107, 7.086], [3.147, 9.31, 7.842], [1.726, 5.106, 12.239], [6.44, 4.259, 14.591], [6.083, 9.298, 10.771], [3.262, 2.797, 5.579], [2.335, 5.307, 8.688], [7.195, 8.256, 10.13], [6.062, 9.096, 12.392], [7.24, 9.54, 13.454], [0.039, 7.017, 11.322], [0.245, 10.005, 6.178], [3.09, 2.115, 23.716], [6.893, 2.196, 19.861], [1.643, 5.569, 19.773], [0.649, 2.114, 23.776], [0.158, 5.649, 18.182], [1.798, 3.864, 23.351], [8.298, 7.363, 21.762], [10.169, 0.337, 12.129], [-0.79, 5.613, 22.252], [8.339, 9.119, 23.712], [4.25, 7.476, 17.905], [7.077, 6.112, 15.847], [6.935, 5.514, 20.002], [9.335, 9.168, 20.218], [4.043, 3.832, 18.262], [8.338, 2.118, 23.714], [5.897, 2.116, 23.769], [1.797, 0.363, 23.35], [5.578, 0.366, 21.951], [1.675, 8.999, 19.421], [7.044, 3.865, 23.343], [2.664, 3.815, 19.716], [0.649, 9.112, 23.775], [-0.788, 2.115, 22.246], [8.301, 0.372, 21.758], [3.165, 3.788, 16.336], [0.184, 2.019, 18.312], [4.218, 5.703, 20.046], [9.64, 7.647, 18.124], [1.624, 2.083, 19.809], [1.798, 7.362, 23.352], [4.18, 8.996, 20.072], [2.837, 7.341, 19.576], [4.46, 5.616, 22.242], [5.574, 3.866, 21.952], [7.045, 7.365, 23.344], [6.818, 7.225, 18.223], [8.093, 0.392, 19.729], [3.05, 0.366, 21.764], [6.891, 9.197, 19.813], [5.898, 5.616, 23.768], [3.091, 9.118, 23.722], [8.257, 7.482, 19.682], [3.049, 7.37, 21.765], [0.758, 9.068, 17.434], [7.047, 0.366, 23.342], [0.326, 0.365, 21.96], [-0.787, 9.113, 22.245], [9.481, 5.655, 19.913], [8.049, 3.861, 19.642], [6.789, 0.578, 17.991], [4.46, 2.115, 22.243], [9.54, 3.737, 14.734], [1.489, 0.457, 17.884], [9.352, 3.779, 17.988], [0.324, 3.866, 21.965], [0.651, 5.613, 23.782], [3.094, 5.616, 23.718], [9.341, 0.39, 18.174], [5.899, 9.116, 23.77], [2.103, 8.774, 15.988], [6.727, 3.983, 17.928], [8.295, 3.871, 21.759], [3.047, 3.87, 21.762], [8.339, 5.615, 23.723], [9.472, 2.146, 20.065], [0.326, 7.36, 21.963], [5.667, 9.142, 18.29], [4.46, 9.116, 22.246], [5.57, 5.636, 18.511], [1.475, 3.764, 17.792], [5.576, 7.367, 21.953], [2.801, 0.26, 19.567], [9.685, 9.349, 16.076], [2.667, 2.011, 12.047], [7.061, 9.099, 16.699], [9.519, 5.852, 16.435], [5.389, 2.106, 18.387], [8.172, 0.372, 16.39], [8.361, -0.256, 12.505], [7.486, 2.267, 15.894], [4.317, 0.251, 18.213], [0.549, 1.374, 10.691], [3.189, 7.136, 16.021], [8.406, 7.695, 16.122], [1.659, 7.033, 17.75], [-0.009, 1.524, 13.612], [7.882, 8.285, 14.252], [4.669, 2.231, 16.329], [2.445, 3.555, 13.226], [4.171, 2.09, 20.079], [4.029, 3.622, 14.327], [5.836, 2.251, 14.628], [-0.401, 1.679, 16.253], [8.197, 4.277, 16.106], [1.599, 2.916, 15.007]]}, "run_times": ["melt and quench of 2 cells with the learned potential PET-MAD, 64 runs (168 atoms): 2,068 to 5,684 s each on 4 vCPUs (AMD EPYC, Intel Xeon).", "r²SCAN relaxation, 127 runs (168 atoms): 86 to 1,013 s each on 16 vCPUs (AMD EPYC, Intel Xeon).", "HSE06 single point, 4 runs (168 atoms): 453 to 601 s each on 16 vCPUs (AMD EPYC)."]}